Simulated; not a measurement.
{"formula": "LaCu2As2O4Se2", "space_group": "C2/m", "property": "optical response and colour of a metal", "method": {"name": "r²SCAN", "program": "dft", "known_error": "In our tests on 21 metals, its reflectance near 633 nm missed the measured one by 4 percentage points in the median, but by 19 to 28 in copper, TiN and AuAl₂, and in an earlier test by 38 in VN."}, "notes": ["The spectrum is that of independent particles, without local fields or spin–orbit coupling. The free electrons' damping isn't calculated, but taken as 0.1 eV. The transitions between bands are smeared by 0.1 eV, and their lifetimes, which would smooth peaks and dips, are left out.", "r²SCAN misplaces the f levels of La, so the transitions from or to them are unreliable.", "The lowest plasmon is taken as the first energy at which ε₁ rises through zero with an ε₂ under 2, or under 5 if that zero is sharp. The strongest peak of energy loss can lie far higher."], "values": {"unscreened_plasma_energy_of_free_electrons_eV": 1.72, "least_unscreened_plasma_energy_over_polarisations_eV": 0.09, "polarisation_of_plasmon_and_onset": "in the direction in which the crystal conducts best", "lowest_plasmon_eV": 0.89, "interband_onset_eV": null, "width_of_clear_window_above_plasmon_eV": 0.84, "reflectance_percent": {"450 nm": 28, "550 nm": 27, "633 nm": 29, "650 nm": 29}, "permittivity_at_633_nm": {"ε1": 12, "ε2": 5.5}, "dip_in_reflectance": {"wavelength_nm": 520, "reflectance_percent": 23}, "interband_ε2": {"0.5 eV": 2.2, "0.75 eV": 0.74, "1 eV": 0.24, "1.25 eV": 0.28, "1.5 eV": 0.27, "2 eV": 6.5, "3 eV": 3.8, "5 eV": 4.9}, "colour_CIELAB": {"L*": 59, "a*": 6, "b*": 0, "C*": 6}, "sunlight_absorbed_by_an_opaque_piece_percent": 74, "daylight_through_a_10_nm_film_percent": 61, "width_of_hyperbolic_range_eV": 0.55, "absorption_of_a_small_sphere_in_water_um2_per_um3": {"400 to 700 nm": 8.3, "700 to 1350 nm": 1.2}, "mean_interband_ε2_from_800_to_2500_nm": 0.56}, "structure": {"cell": {"a": 5.833, "b": 5.776, "c": 11.807, "beta": 97.94}, "sites": [["La", "2a", 0, 0, 0], ["Cu", "4h", 0, 0.268, 0.5], ["As", "4i", 0.4664, 0, 0.2037], ["O", "8j", 0.1699, 0.2785, 0.8789], ["Se", "4i", 0.2076, 0, 0.3845]], "relaxed_in": "r²SCAN", "starting_structure": "a calculated one from the Alexandria database"}, "ground_state": {"method": "r²SCAN", "program": "dft", "energy_above_hull_meV_per_atom": 87, "magnetic_order": "none"}, "notes_on_the_results": {"notes": ["A reflectance is a flat surface's at normal incidence, and the colour is that of its mirror reflection in daylight. They and ε are means over polarisations. The film is free-standing, and the sunlight is AM1.5G. The sphere is far smaller than the wavelength, and a value for a range is a mean over photon energy. The dip is the lowest clear local minimum from 390 to 750 nm, and its place is only rough.", "The crystal is so anisotropic that the film is calculated from the whole tensor of ε, and not from its mean. The film's value is the daylight that passes through flat grains which are much wider than the wavelength, averaged over all their orientations, for unpolarised light that falls face on. A single crystal 10 nm thick would pass 47 to 75%, depending on its orientation. A film whose grains are far smaller than its thickness would pass 55%, by Bruggeman's effective medium. We haven't tested either model of the grains against a measured film, and grains of a size between them can give a value outside both.", "The free electrons' plasma energy is 1.72 eV (2.1 along a, 2.1 along b and 0.1 perpendicular to the ab plane). The plasmon is given for light polarised in the direction in which the crystal conducts best. With the transitions between bands, the lowest plasmon lies at 0.89 eV, where that polarisation's ε₁ rises through zero and ε₂, with the free electrons' part, is 0.96.", "Up to 8 eV, the mean ε₂ of the transitions between bands has local peaks of 8.3 at 2.2 eV, 5.8 at 5.6 eV and 6.4 at 7.5 eV. For light polarised in the direction in which the crystal conducts best, the ε₂ of the transitions between bands is already over 1 at 0.3 eV, the lowest energy that is looked at, so no onset is given. But it falls under 1 higher up. Counting only energies below 5 eV, it stays there longest from 0.79 eV, and that stretch ends at 1.74 eV. It stays under 1 from the plasmon up to 1.74 eV, which is a clear window of 0.84 eV.", "At 633 nm, by axis, ε is 5.3 + 2.8i at 37° from a, 6.9 + 3.1i along b and 23 + 11i at 29° from c. Depending on the polarisation, the reflectance runs from 19 to 46%, a contrast of 26 points by the unrounded values.", "Between 0.5 and 5 eV, a small sphere of it in water absorbs with its most prominent peak at 0.72 eV, where its cross-section for each volume is 29 μm² per μm³ and ε is −3.3 + 1.2i for the polarisation that absorbs most. The sphere's plasmon needs ε₁ near −3.5 and a small ε₂.", "From 0.3 eV, the lowest energy that is looked at, to 0.85 eV the crystal is hyperbolic: ε₁ is negative for one polarisation and positive for another, and in both larger in size than ε₂. The loss matters least at 0.60 eV, where ε is −7.8 + 2.2i along b and 8.9 + 1.5i along c. Its upper end is set by the negative ε₁, and just beyond it ε is −1.2 + 1.2i nearly perpendicular to the bc plane.", "The remaining notes are on the crystal's structure and ground state.", "The ground state's Fermi level lies about 0.5 eV below a gap of about 1.0 eV, with 1 hole between them for every 11 atoms."]}, "run_times": {"this_property": ["r²SCAN single point with independent-particle optics (11 atoms, 384 k-points, 192-point k-mesh for the optics, 138 bands, k·p interpolation between the k-points): 39 s on 16 vCPUs (AMD EPYC)."]}}